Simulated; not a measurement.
{"material": "amorphous SiO₂/largely crystalline HfO₂ with an oxide layer of 50% Li and 50% Sc", "family": "dipole layers between amorphous silica and largely crystalline hafnia", "design": {"dopant": "Sc", "codopant": "Li", "share": 50}, "added_cations_1e14_per_cm2": {"Li": 3.63, "Sc": 3.63}, "method": "Learned potentials made this structure. NEP89 quenched the two films, and PET-MAD relaxed them, and then, with every mass set to 25 u, melted the middle of the stack at 5000 K, held it at 3200 K for 4.5 ps, cooled it to 1400 K in 9 ps and then to 100 K, and relaxed it. r²SCAN at 500 eV (PAW, Γ point, dipole correction) then relaxed it for up to 12 steps, towards 0.12 eV/Å. Atoms tagged 0 stayed where the potentials put them, and those tagged 2 moved as one body. The undoped stacks' and crystalline oxides' values were calculated beforehand in the DFT code, with the same PAW files. A threshold shift is the vacuum step of a blank, which is the same stack with a layer of HfO₂, less this stack's.", "check_against_measurements": "This method missed its check: for six elements, differences between mean shifts were 0.32 V off, where 0.25 was allowed and predicting no change gives 0.44. That supports a large change's direction, and not its size. The other quantities are unchecked. No measured shift was compared for Li. Measured with Sc alone, in other stacks: −0.05 V for a whole film of its oxide, with fixed charge taken out (Adachi et al., ECS Transactions 11(4), 157, 2007).", "limits": "There is no silicon channel, gate metal or fixed charge, and the layer was put at the interface by hand. The potentials have no explicit long-range electrostatics. PET-MAD's energies favour large dipoles more than r²SCAN's do, so it probably exaggerates differences between layers. The slab's free faces can set its gap. The melt's height is fixed by an assumed volume for each oxide, which the added thickness mostly repeats.", "note": "This is one small glass. Its step scatters from glass to glass by 0.6 to 1.2 V, depending on the layer, so only the mean of many is a prediction. A state's shares are as the DFT code divides it among the atoms, and another division would give other shares.", "zero_of_the_shifts": "The blank only adds HfO₂ to HfO₂, which should shift nothing, yet its vacuum step lies 0.26 ± 0.05 V from that of the stack with no layer, for an unknown cause. So the zero of these shifts is unsure by about that much, and those from the blank were mostly more negative than the measured ones.", "threshold_shift_of_all_cells_V": {"mean": -0.654, "standard_error": 0.082, "cells": 128, "mean_from_the_stack_with_no_layer": -0.389}, "r2SCAN": {"vacuum_step_hafnia_less_silica_eV": -0.591, "slab_gap_eV": 4.017, "highest_filled_state_shares": {"Si": 0.0, "O": 0.95, "Hf": 0.03, "Li": 0.0, "Sc": 0.01}, "lowest_empty_state_shares": {"Si": 0.01, "O": 0.42, "Hf": 0.54, "Li": 0.01, "Sc": 0.02}, "threshold_shift_V": -1.81, "largest_force_left_eV_per_angstrom": 0.114, "dopants": {"Li": {"effective_coordination_number": 2.81, "oxygen_bond_angstrom": 1.946, "share_of_its_oxygens_on_Si": 0.92, "share_of_its_oxygens_on_Hf": 0.08}, "Sc": {"effective_coordination_number": 4.7, "oxygen_bond_angstrom": 2.079, "share_of_its_oxygens_on_Si": 0.52, "share_of_its_oxygens_on_Hf": 0.57}}, "Si_O_Si_bridges": 41, "oxygens_on_one_Si": 14, "O_O_bonds": 0}, "structure_from_the_learned_potentials": {"cell_angstrom": [10.5, 10.5, 28.0], "elements": "Si O O O O O Si Si Si O O Si O O O O Si O Si O O Si Si O O O Si O O Si O O Si Si O Si O Si O O Si Si Si O O O O O Si O O O O O O O O O Si O O O Si O Si O Si O O O Si O Hf Hf Hf O O O O O O O O O O O O Hf Hf Hf O O Hf Hf Hf O Hf Hf O Hf Hf O O O O O Hf O O O Hf Hf O Hf O O O Hf O Hf O O O O O O O O Hf O O O O O O Hf Hf Hf O Hf O O O O O Li O O O O Li Sc Li Sc O O Sc O Li Sc", "tags": "1110001011101001010110000001010001111000110010010101001010110110100101012222112221122111111211222121212111221111211122122111122222122121222111221111111111111111", "positions_angstrom": [[8.727, 7.135, 13.311], [9.348, 5.046, 9.655], [4.84, 9.931, 9.99], [1.648, 9.165, 5.558], [3.771, 7.743, 5.18], [7.476, 1.032, 5.821], [3.088, 1.827, 12.273], [8.667, 5.42, 8.235], [6.042, 6.089, 14.264], [4.035, 1.042, 13.275], [5.011, 4.042, 11.065], [5.131, 8.196, 5.968], [0.776, 9.042, 12.225], [7.151, 5.95, 8.115], [3.136, 3.356, 7.124], [8.436, 7.982, 11.907], [9.757, 3.975, 6.212], [5.618, 7.636, 14.465], [4.71, 3.02, 7.096], [3.682, 1.89, 10.739], [1.607, 4.403, 9.228], [0.182, 9.459, 6.174], [2.316, 7.725, 5.877], [6.136, 0.165, 7.844], [9.752, 8.157, 5.837], [8.655, 4.036, 7.401], [6.038, 0.501, 6.284], [2.23, 9.728, 10.15], [9.465, 2.635, 5.407], [0.449, 5.212, 10.114], [4.958, 1.707, 6.158], [1.26, 6.576, 5.458], [10.224, 6.617, 6.022], [3.659, 9.061, 10.649], [3.119, 3.378, 12.839], [5.024, 2.636, 10.242], [7.778, 0.674, 14.732], [5.891, 5.716, 7.126], [1.317, 1.88, 8.425], [0.708, 3.971, 6.929], [6.206, 0.109, 9.509], [4.001, 4.664, 12.265], [0.189, 0.71, 8.584], [9.818, 6.382, 7.594], [8.775, 0.179, 12.287], [0.458, 9.828, 7.75], [9.933, 0.17, 5.459], [6.322, 1.581, 10.347], [9.016, 1.282, 6.175], [1.64, 1.073, 12.087], [6.062, 6.858, 5.952], [10.479, 0.316, 10.132], [9.345, 1.273, 7.796], [4.539, 5.926, 8.017], [3.641, 7.636, 9.834], [2.402, 7.455, 7.487], [10.135, 6.393, 13.339], [9.585, 5.311, 5.284], [1.101, 10.261, 11.248], [0.818, 6.796, 10.147], [4.741, 8.423, 7.538], [3.641, 8.862, 12.211], [8.97, 1.123, 13.685], [5.104, 2.772, 8.64], [7.779, 9.471, 11.773], [5.697, 9.625, 5.461], [1.774, 3.389, 7.994], [0.581, 4.759, 11.622], [5.662, 4.224, 6.526], [3.086, 5.919, 12.025], [3.788, 7.325, 8.294], [7.442, 9.781, 10.175], [4.365, 4.494, 22.38], [7.865, 9.746, 22.398], [6.114, 1.83, 21.283], [7.865, 0.714, 21.005], [2.576, 7.375, 19.184], [7.998, 1.648, 17.256], [6.116, 8.452, 22.767], [4.366, 3.241, 20.795], [7.868, 8.496, 20.812], [7.868, 6.878, 17.292], [2.918, 5.475, 15.494], [6.112, 5.641, 22.812], [6.111, 0.395, 22.819], [5.036, 4.98, 13.524], [6.113, 1.924, 19.15], [2.614, 6.213, 17.244], [4.247, 8.96, 18.71], [5.891, 6.033, 17.657], [6.13, 7.342, 19.197], [4.365, 0.714, 20.998], [9.755, 6.066, 17.51], [0.773, 3.004, 18.522], [4.364, 9.748, 22.395], [0.864, 0.715, 20.998], [0.864, 4.495, 22.385], [7.85, 3.053, 18.674], [4.367, 8.494, 20.811], [6.16, 0.719, 17.074], [7.863, 4.494, 22.383], [5.497, 2.65, 16.686], [2.615, 0.398, 22.816], [2.995, 2.699, 16.564], [7.647, 9.581, 16.711], [4.324, 7.534, 17.29], [2.616, 7.084, 21.292], [9.611, 3.202, 22.758], [9.627, 2.164, 19.279], [2.558, 2.256, 19.135], [4.424, 2.907, 18.427], [0.814, 8.582, 18.727], [9.618, 8.454, 22.768], [7.812, 8.586, 18.537], [9.207, 4.202, 17.694], [6.148, 9.763, 18.654], [7.865, 5.969, 21.0], [9.614, 1.832, 21.287], [4.078, 4.862, 17.83], [9.616, 7.085, 21.293], [2.616, 5.643, 22.813], [0.612, 1.447, 17.19], [2.303, 9.75, 18.216], [9.65, 9.606, 18.262], [2.451, 10.084, 15.169], [2.616, 3.202, 22.75], [0.86, 3.242, 20.801], [9.616, 0.397, 22.82], [2.615, 1.831, 21.281], [7.864, 3.242, 20.798], [8.634, 8.188, 14.535], [9.614, 5.642, 22.813], [0.866, 5.967, 20.999], [10.217, 0.656, 14.631], [0.865, 8.493, 20.811], [6.952, 9.243, 14.741], [0.865, 9.749, 22.394], [6.115, 7.085, 21.291], [6.114, 3.2, 22.752], [2.477, 0.763, 16.744], [6.44, 4.486, 18.687], [5.956, 5.35, 15.73], [4.366, 5.967, 20.994], [2.615, 8.455, 22.765], [9.659, 7.13, 19.17], [1.15, 8.238, 9.074], [8.952, 2.583, 13.06], [4.236, 0.584, 17.852], [5.315, 10.205, 15.528], [6.512, 9.569, 12.77], [0.914, 9.905, 13.993], [4.18, 3.98, 15.497], [8.222, 1.955, 11.422], [4.032, 9.738, 13.972], [7.502, 6.03, 13.534], [1.115, 4.937, 17.952], [9.334, 0.422, 16.495], [0.809, 7.363, 17.048], [9.857, 4.226, 12.905], [1.251, 6.748, 12.136]]}, "structure_after_r2SCAN": {"cell_angstrom": [10.5, 10.5, 28.0], "elements": "Si O O O O O Si Si Si O O Si O O O O Si O Si O O Si Si O O O Si O O Si O O Si Si O Si O Si O O Si Si Si O O O O O Si O O O O O O O O O Si O O O Si O Si O Si O O O Si O Hf Hf Hf O O O O O O O O O O O O Hf Hf Hf O O Hf Hf Hf O Hf Hf O Hf Hf O O O O O Hf O O O Hf Hf O Hf O O O Hf O Hf O O O O O O O O Hf O O O O O O Hf Hf Hf O Hf O O O O O Li O O O O Li Sc Li Sc O O Sc O Li Sc", "tags": "1110001011101001010110000001010001111000110010010101001010110110100101012222112221122111111211222121212111221111211122122111122222122121222111221111111111111111", "positions_angstrom": [[8.683, 7.204, 13.252], [9.339, 5.038, 9.654], [4.839, 9.91, 10.014], [1.648, 9.165, 5.558], [3.771, 7.743, 5.18], [7.476, 1.032, 5.821], [3.058, 1.824, 12.23], [8.667, 5.42, 8.235], [5.96, 6.182, 14.142], [3.959, 0.958, 13.196], [5.018, 4.028, 11.017], [5.131, 8.196, 5.968], [0.748, 9.073, 12.238], [7.151, 5.95, 8.115], [3.136, 3.356, 7.124], [8.506, 8.005, 11.808], [9.757, 3.975, 6.212], [5.502, 7.717, 14.331], [4.71, 3.02, 7.096], [3.656, 1.893, 10.698], [1.587, 4.39, 9.24], [0.182, 9.459, 6.174], [2.316, 7.725, 5.877], [6.136, 0.165, 7.844], [9.752, 8.157, 5.837], [8.655, 4.036, 7.401], [6.038, 0.501, 6.284], [2.228, 9.73, 10.168], [9.465, 2.635, 5.407], [0.437, 5.213, 10.124], [4.958, 1.707, 6.158], [1.26, 6.576, 5.458], [10.224, 6.617, 6.022], [3.648, 9.038, 10.665], [3.146, 3.373, 12.812], [5.02, 2.608, 10.228], [7.563, 0.793, 14.508], [5.891, 5.716, 7.126], [1.317, 1.88, 8.425], [0.708, 3.971, 6.929], [6.194, 0.081, 9.494], [3.972, 4.666, 12.159], [0.189, 0.71, 8.584], [9.818, 6.382, 7.594], [8.746, 0.232, 12.166], [0.458, 9.828, 7.75], [9.933, 0.17, 5.459], [6.312, 1.552, 10.336], [9.016, 1.282, 6.175], [1.586, 1.128, 12.034], [6.062, 6.858, 5.952], [10.467, 0.3, 10.117], [9.345, 1.273, 7.796], [4.539, 5.926, 8.017], [3.636, 7.632, 9.828], [2.402, 7.455, 7.487], [10.079, 6.439, 13.366], [9.585, 5.311, 5.284], [1.087, 10.275, 11.244], [0.795, 6.799, 10.158], [4.741, 8.423, 7.538], [3.58, 8.774, 12.215], [8.823, 1.213, 13.544], [5.104, 2.772, 8.64], [7.817, 9.476, 11.649], [5.697, 9.625, 5.461], [1.774, 3.389, 7.994], [0.537, 4.777, 11.642], [5.662, 4.224, 6.526], [3.025, 5.875, 11.853], [3.788, 7.325, 8.294], [7.476, 9.759, 10.052], [4.051, 4.668, 22.168], [7.551, 9.92, 22.186], [5.801, 2.003, 21.071], [7.551, 0.888, 20.794], [2.285, 7.529, 18.965], [7.704, 1.858, 17.029], [5.802, 8.626, 22.555], [4.052, 3.415, 20.583], [7.554, 8.67, 20.601], [7.576, 7.059, 17.114], [2.682, 5.687, 15.227], [5.799, 5.815, 22.6], [5.798, 0.569, 22.607], [4.97, 5.08, 13.398], [5.818, 2.091, 18.942], [2.331, 6.384, 16.988], [3.968, 9.125, 18.502], [5.604, 6.209, 17.473], [5.808, 7.539, 18.993], [4.051, 0.887, 20.786], [9.477, 6.252, 17.282], [0.421, 3.224, 18.357], [4.05, 9.922, 22.183], [0.55, 0.889, 20.787], [0.551, 4.669, 22.173], [7.533, 3.24, 18.47], [4.053, 8.667, 20.599], [5.892, 0.88, 16.869], [7.549, 4.667, 22.171], [5.236, 2.818, 16.49], [2.301, 0.572, 22.604], [2.753, 2.853, 16.311], [7.445, 9.763, 16.547], [4.029, 7.71, 17.067], [2.302, 7.258, 21.08], [9.297, 3.376, 22.546], [9.291, 2.309, 19.076], [2.243, 2.457, 18.9], [4.127, 3.071, 18.212], [0.546, 8.74, 18.527], [9.304, 8.628, 22.556], [7.536, 8.759, 18.347], [8.962, 4.393, 17.593], [5.867, 9.936, 18.44], [7.551, 6.143, 20.788], [9.3, 2.006, 21.075], [3.794, 5.018, 17.541], [9.302, 7.259, 21.081], [2.303, 5.816, 22.601], [0.318, 1.682, 17.031], [2.017, 9.957, 18.091], [9.387, 9.8, 18.13], [2.193, 10.18, 15.112], [2.302, 3.376, 22.539], [0.546, 3.416, 20.589], [9.302, 0.571, 22.608], [2.301, 2.005, 21.069], [7.55, 3.416, 20.586], [8.516, 8.288, 14.443], [9.301, 5.816, 22.601], [0.552, 6.14, 20.787], [10.026, 0.762, 14.546], [0.551, 8.666, 20.599], [6.811, 9.35, 14.568], [0.551, 9.923, 22.182], [5.802, 7.258, 21.079], [5.8, 3.374, 22.54], [2.172, 0.971, 16.604], [6.117, 4.668, 18.515], [5.813, 5.456, 15.601], [4.052, 6.141, 20.782], [2.301, 8.628, 22.553], [9.383, 7.293, 18.951], [1.141, 8.233, 9.073], [8.82, 2.663, 12.898], [3.958, 0.769, 17.634], [5.141, 10.231, 15.383], [6.515, 9.532, 12.579], [0.652, 9.905, 13.999], [3.957, 4.151, 15.325], [8.16, 2.009, 11.263], [3.77, 9.7, 13.994], [7.434, 6.116, 13.444], [0.842, 5.125, 17.7], [9.091, 0.617, 16.399], [0.529, 7.554, 16.824], [9.75, 4.291, 12.869], [1.223, 6.75, 12.15]]}, "run_times": ["melt and quench of 2 cells with the learned potential PET-MAD, 64 runs (160 atoms): 2,253 to 5,041 s each on 4 vCPUs (AMD EPYC, Intel Xeon).", "r²SCAN relaxation, 128 runs (160 atoms): 98 to 742 s each on 16 vCPUs (AMD EPYC, Intel Xeon).", "HSE06 single point, 4 runs (160 atoms): 437 to 565 s each on 16 vCPUs (AMD EPYC)."]}